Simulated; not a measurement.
{"formula": "RaPuO4(OH)·H2O", "space_group": "P-1", "property": "magnetic ground state among collinear orders", "method": {"name": "r²SCAN", "program": "dft", "known_error": "On compounds of Ce, Yb and the actinides in our tests, it told rightly whether a magnet has a net moment or is an antiferromagnet in 29 of 41, and gave moments to 30 of 43 that have no magnetic order."}, "notes": ["The moments are spins alone, and a site's is that within a sphere whose radius is about 0.4 of its atom's shortest bond.", "A label such as Pu1 counts that element's sites, in the structure's order.", "The values with spin–orbit coupling rest on a further run, with no atom moved and the spins started along c. All the others leave it out. A small change in an actinide's spin doesn't show that the coupling matters little.", "Nearly all the compounds of Ra from which the hull is built are copies of like elements' compounds, so a missing competing phase is likelier than usual.", "A partly filled 5f shell has several states in r²SCAN, and a calculation can end in one that is up to 0.1 eV per atom above the lowest, with another gap and another ranking of the magnetic orders.", "The moments on plutonium are the spins alone, without the orbital moment, which opposes the spin and is usually as large or larger. The real moments on plutonium, and their order, may be quite different, or they may vanish.", "r²SCAN puts the filled 5f levels of plutonium too high and the empty ones too low, so the real gap may be much wider than r²SCAN's, as it was by 1.5 to 2 eV in our tests of three dioxides.", "With spin–orbit coupling a gap in r²SCAN is usually too narrow, so it needn't be nearer the real one than the gap without."], "caution": "Some of these results are doubtful; see the notes after them.", "structure": {"cell": {"a": 6.85, "b": 7.071, "c": 7.588, "alpha": 89.81, "beta": 65.52, "gamma": 65.42}, "sites": [["Ra", "2i", 0.2137, 0.4531, 0.166], ["Pu", "1a", 0, 0, 0], ["Pu", "1h", 0.5, 0.5, 0.5], ["O", "2i", 0.073, 0.2293, 0.9807], ["O", "2i", 0.2143, 0.4959, 0.5382], ["O", "2i", 0.2465, 0.843, 0.0678], ["O", "2i", 0.2935, 0.8623, 0.6653], ["O", "2i", 0.3253, 0.0751, 0.338], ["O", "2i", 0.4691, 0.4269, 0.7427], ["H", "2i", 0.2629, 0.9511, 0.5721], ["H", "2i", 0.3596, 0.9499, 0.2556], ["H", "2i", 0.479, 0.0632, 0.3253]], "relaxed_in": "r²SCAN", "starting_structure": "a guess, made by putting other elements into another crystal's structure, with its cell estimated from like compounds, by learned potentials and a fit to DFT's volumes"}, "values": {"magnetic_order": "ferrimagnetic", "kind_of_order_is_decided_in_this_method": true, "net_moment_μB_per_formula_unit": 0.0, "site_moments_μB": {"Pu1": 0.97, "Pu2": -0.95, "O1": -0.05, "O2": 0.04, "O3": -0.05, "O6": 0.04}, "with_spin_orbit": {"sizes_of_spin_moments_μB": {"Pu": 0.9}}, "without_it_on_the_same_k_points": {"sizes_of_spin_moments_μB": {"Pu": 0.96}}, "list_of_orders": [{"order": "spins opposed in all of the Pu1–Pu2 pairs at 4.23 Å, none at 6.15 Å, all at 6.26 Å and all of the Pu1–Pu1 pairs at 7.07 Å", "energy_meV_per_magnetic_atom": -0.9}, {"order": "the ground state's order (spins opposed in all of the Pu1–Pu2 pairs at 4.23 Å, all at 6.15 Å, all at 6.26 Å and none of the Pu1–Pu1 pairs at 7.07 Å)", "energy_meV_per_magnetic_atom": -0.8}, {"order": "spins opposed in all of the Pu1–Pu2 pairs at 4.23 Å, none at 6.15 Å, none at 6.26 Å and all of the Pu1–Pu1 pairs at 7.07 Å", "energy_meV_per_magnetic_atom": -0.7}, {"order": "parallel spins", "energy_meV_per_magnetic_atom": 0}]}, "ground_state": {"method": "r²SCAN", "program": "dft", "energy_above_hull_meV_per_atom": 2}, "notes_on_the_results": {"notes": ["By their coarse meshes of k-points, the list's energies can be several meV off.", "The lowest orders that were compared lie within 1 meV per magnetic atom of each other, so in this method the crystal would order only below about 10 K, if at all, unless other pairs of spins couple more strongly.", "Its opposed Pu moments are equal, as in an antiferromagnet, and it counts as ferrimagnetic only because no symmetry relates their sites. Spins are opposed in all of the Pu1–Pu2 pairs at 4.23 Å.", "No state is clearly lower than this one, of those found from 13 collinear starts. The list's distances and energies, per Pu, are from rougher runs with fewer k-points, on the structure relaxed from parallel spins. With the full k-points, and relaxed only where that promised a gain, this state lies 0.8 meV per Pu below parallel spins. Relaxing this order promised next to no gain, so its structure is the one to which the parallel start relaxed. The list leaves out further states, from −0.7 up."]}}